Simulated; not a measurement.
{"material": "amorphous SiO₂/largely crystalline HfO₂ with an oxide layer of 75% Ce and 25% Sr", "family": "dipole layers between amorphous silica and largely crystalline hafnia", "design": {"dopant": "Sr", "codopant": "Ce", "share": 75}, "added_cations_1e14_per_cm2": {"Ce": 5.44, "Sr": 1.81}, "method": "Learned potentials made this structure. NEP89 quenched the two films, and PET-MAD relaxed them, and then, with every mass set to 25 u, melted the middle of the stack at 5000 K, held it at 3200 K for 4.5 ps, cooled it to 1400 K in 9 ps and then to 100 K, and relaxed it. r²SCAN in our DFT code at 500 eV (PAW, Γ point, dipole correction) then relaxed it for up to 12 steps, towards 0.12 eV/Å. Atoms tagged 0 stayed where the potentials put them, and those tagged 2 moved as one body. The undoped stacks' and crystalline oxides' values were calculated beforehand in our DFT code, with the same PAW files. A threshold shift is the vacuum step of a blank, which is the same stack with a layer of HfO₂, less this stack's.", "check_against_measurements": {"summary": "This method missed its check against measured shifts twice. At first, against the stack with no layer, only three of La, Al, Y, Mg and Sc had the right sign, where four were asked. The blank was brought in after that, and Ti, Ta, Sr and three lanthanides were tried, the last with Y standing in for them in the melt. Differences between layers were then 0.32 V off (root mean square), where 0.25 was allowed and predicting no change gives 0.44. Against the blank, ten of the 11 shifts were too negative, and two of the three measured as positive weren't reproduced. The most negative shift was about twice the largest reported for it, and for the four new elements with negative measured shifts, differences were no better than predicting none. So the check supports a large change's direction, and not its size. Most measured doses are unknown, and two values are inferred from abstracts. The other elements, and the gap, thickness and energy, are unchecked.", "properties": {"threshold shift": {"bar": "missed, with differences between layers 0.32 V off, where 0.25 was allowed and predicting no change gives 0.44, and two of three measured positive shifts not reproduced", "least_change_taken_as_resolved": "0.75 V"}}}, "limits": "There is no silicon channel, gate metal or fixed charge, and the layer was put at the interface by hand. The potentials have no explicit long-range electrostatics. PET-MAD's energies favour large dipoles more than r²SCAN's do, so it probably exaggerates differences between layers. The slab's free faces can set its gap. The melt's height is fixed by an assumed volume for each oxide, which the added thickness mostly repeats.", "zero_of_the_shifts": "The blank only adds HfO₂ to HfO₂, which should shift nothing, yet its vacuum step lies 0.26 ± 0.05 V from that of the stack with no layer, for an unknown cause. So the zero of these shifts is unsure by about that much, and those from the blank were mostly more negative than the measured ones.", "cells": 122, "threshold_shift_V": {"mean": -0.599, "standard_error": 0.063}, "added_thickness_angstrom": {"mean": 2.842, "standard_error": 0.024}, "slab_gap_r2SCAN_plus_HSE06_opening_eV": {"mean": 2.72, "standard_error": 0.039}, "energy_per_cation_from_crystalline_oxide_eV": {"mean": 0.13, "standard_error": 0.034}, "single_cells_shifts_V": [-0.69, -1.02, -0.59, -1.34, -1.6, 0.19, -0.27, -0.91, -0.87, -0.45, -0.98, 0.02, -2.73, -0.36, -0.34, -0.61, -1.16, 1.02, -0.63, -1.2, 0.43, -0.27, -0.96, -0.42, -0.4, -1.99, -0.3, 0.07, -0.97, -1.03, -1.3, -0.55, -1.21, -1.21, -1.03, -0.94, 0.05, -0.52, -0.86, 0.04, -1.27, -0.58, -0.75, 0.68, -1.47, 0.02, -0.29, 0.23, -0.38, -2.15, -0.15, -0.81, 0.94, 0.18, -1.44, -0.31, 0.72, -0.36, -0.98, -0.13, -0.41, -1.14, -0.64, -0.04, -1.38, -1.16, -0.44, 1.52, -0.2, -0.29, -0.44, -1.82, -0.34, -0.91, -1.22, -1.5, -1.16, 0.06, -0.83, -0.41, -1.31, 0.13, 0.6, -0.12, 0.3, -0.48, -0.87, -0.12, -0.09, 0.42, 0.28, -1.1, 0.17, -1.37, -1.98, -1.38, 0.09, -0.8, -0.21, -0.83, 0.39, -0.97, -0.88, -1.29, -0.74, -1.38, -0.95, -0.33, -0.47, -0.86, -1.36, -1.12, -0.41, -0.23, -0.38, -1.77, 0.76, -0.73, -1.21, 0.05, -0.48, -1.08], "report": "Means over 122 cells, each ± its standard error. Learned potentials melted, quenched and relaxed them, and r²SCAN relaxed their middles further.\nLeft out: 6 because the gap was under 0.2 eV.\nThreshold shift from the blank: −0.60 ± 0.06 V. Single cells scatter by 0.70 V, with quartiles of −1.09, −0.58 and −0.16 V.\nThat is a dipole of −0.22 ± 0.02 D for each added cation, counted positive where the hafnia's side is positive.\nFrom the stack with no layer, the shift would be −0.35 ± 0.07 V. The check against measurements didn't settle which zero is better.\nFormal ionic charges on the same atoms, with no electronic screening, would give −2.17 ± 0.36 V from the blank.\nIn 4 of the cells, HSE06 at fixed atoms moves the shift by −0.07 ± 0.01 V. That isn't included.\nNo measured shift was compared for Ce.\nMeasured with Sr alone, in other stacks: the most negative of five caps of unknown dose (Kirsch et al., Applied Physics Letters, 2008), whose shifts were 0.25 to 0.6 V in size (Sivasubramani et al., VLSI Symposium 2007).\nCe: effective coordination number 5.0, with Ce–O bonds of 2.23 Å. Of its oxygens, 42% also bind Si and 55% Hf. Its depths have a standard deviation of 2.3 Å.\nSr: effective coordination number 5.4, with Sr–O bonds of 2.55 Å. Of its oxygens, 58% also bind Si and 45% Hf. Its depths have a standard deviation of 2.1 Å.\nAgainst the stack with no layer, Si–O–Si bridges change by −3.3 ± 0.2 a cell, and oxygens on just one Si by +6.8 ± 0.4. Against the blank, whose HfO₂ itself opens about two bridges, they change by −1.3 ± 0.2 and +2.8 ± 0.4.\nThickness added to the stack with no layer: +2.84 ± 0.02 Å. The melt was held 2.89 Å taller, by an assumed 39.8 Å³ for each added cation with its oxygen, so this thickness mostly repeats an input.\nGap of the whole slab: 2.72 ± 0.04 eV, against 5.09 in the blank. It is r²SCAN's mean of 1.22 eV, plus the 1.50 eV that HSE06 adds in 4 of the cells.\nIn r²SCAN the highest filled state lies 93% on O, with 39% in the two unmelted outer layers. In r²SCAN the lowest empty state lies 96% on Ce, with 0% in the two unmelted outer layers. A state's shares are as our DFT code divides it among the atoms, and another division would give other shares.\nEnergy to take in a cation from CeO₂ (space group 225, relaxed in r²SCAN in VASP) and SrO (space group 225, relaxed in r²SCAN in VASP): +0.13 ± 0.03 eV. It includes what the fast quench leaves in the glass.\nr²SCAN's root mean square force on the melted atoms was 0.28 eV/Å before it relaxed them. The largest force left in a cell has a median of 0.11 eV/Å, and is at most 7.44.", "run_times": ["melt and quench of 2 cells with the learned potential PET-MAD, 64 runs (166 atoms): 2,033 to 5,588 s each on 4 vCPUs (AMD EPYC, Intel Xeon).", "r²SCAN relaxation in our DFT code, 128 runs (166 atoms): 487 to 14,001 s each on 16 vCPUs (AMD EPYC, Intel Xeon).", "HSE06 single point in our DFT code, 4 runs (166 atoms): 531 to 1,068 s each on 16 vCPUs (AMD EPYC, Intel Xeon)."]}